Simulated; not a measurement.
{"formula": "Ba2CaMoO6", "space_group": "Fm-3m", "property": "surface energy and band edges", "of": {"face": "(1 0 0)", "terminations": ["O, with 2 Ba at 0.18 Å beneath it as cut", "CaMoO4, with O at 1.92 Å beneath it as cut"]}, "method": {"name": "r²SCAN on a slab, with HSE06 for the band edges that are marked so", "program": "dft", "known_error": "In our tests on ten faces, ionisation energies were on average 0.4 eV off in HSE06 and 0.8 in r²SCAN, and up to 1.1 and 1.7 too low (MgO), and seven faces' affinities 0.3 and 0.4 eV off on average, and up to 0.9 and 1.2; the surface energy is untested."}, "notes": ["The band edges are the crystal's own, and leave out the face's states in the gap, which either side may hold.", "The cut breaks 22.7 Ba–O (2.97 Å), 2.8 Ca–O (2.28 Å) and 2.8 Mo–O (1.92 Å) bonds per nm², for the two new faces together.", "The slab's two sides differ, so its energy and stress are their means, and any pair of numbers is in the order of the terminations.", "The slab is bare and stoichiometric. A learned potential (PET-OMat) chose its cut and starting positions, from which r²SCAN relaxed it, with its middle held. A reconstruction may have been missed.", "The remaining notes are on the crystal's structure and ground state.", "The gap in r²SCAN is typically 20 to 30% too narrow, by our tests."], "structure": {"cell": {"a": 8.391}, "sites": [["Ba", "8c", 0.25, 0.25, 0.25], ["Ca", "4a", 0, 0, 0], ["Mo", "4b", 0.5, 0.5, 0.5], ["O", "24e", 0.2712, 0, 0]], "relaxed_in": "r²SCAN", "starting_structure": "a measured one from the Crystallography Open Database", "slab": {"atoms": 50, "thickness_A": 21.0, "surface_cell": {"a": 5.93, "b": 5.93, "gamma": 90.0}}}, "values": {"mean_surface_energy_J_per_m2": 0.99, "ionisation_energy_eV": [4.7, 5.66], "electron_affinity_eV": [2.2, 3.16], "ionisation_energy_hse06_eV": [5.37, 6.33], "electron_affinity_hse06_eV": [1.91, 2.87], "filled_surface_states_above_valence_top_eV": 0.97, "mean_tensile_surface_stress_averaged_over_directions_N_per_m": 1.4, "outer_atoms_move_out_from_slab_middle_A": [{"O": 0.01}, {"Ca": 0.14, "Mo": -0.28, "O": -0.06}]}, "ground_state": {"method": "r²SCAN", "program": "dft", "energy_above_hull_meV_per_atom": 0, "magnetic_order": "none"}, "run_times": {"this_property": ["The learned potential PET-OMat, first guess at the structure, which DFT may not use (10 atoms): 11 s on 4 vCPUs (AMD EPYC).", "The learned potential PET-OMat, screening and relaxations of candidate slabs, 3 runs (at most 128 atoms): from 87 s (1 face) to 5.9 min (7 faces) on 16 vCPUs, summing to 9.5 min.", "r²SCAN single point, 6 runs (cell with vacuum): from 18 s (50 atoms, 16 k-points) to 2.6 min (100 atoms, 8 k-points) on 16 vCPUs, summing to 4.5 min.", "r²SCAN single point, 7 runs: from 10 s (10 atoms, 96 k-points) to 44 s (40 atoms, 12 k-points, cell with vacuum) on 4 vCPUs (AMD EPYC), summing to 2.8 min.", "r²SCAN relaxation in a fixed cell, 6 runs (cell with vacuum): from 13 s (50 atoms, 9 k-points, 5 steps) to 96 s (100 atoms, 6 k-points, 10 steps) on 16 vCPUs (AMD EPYC), summing to 3.7 min.", "r²SCAN single point with band energies, 3 runs (cell with vacuum): from 37 s (50 atoms, 16 k-points, bands at 17 k-points) to 1.8 min (100 atoms, 8 k-points, bands at 18 k-points) on 16 vCPUs (AMD EPYC), summing to 3.4 min.", "r²SCAN single point with band energies (10 atoms, 4×4×4 k-mesh, bands at 1 k-point): 6 s on 4 vCPUs (AMD EPYC).", "HSE06 single point (10 atoms, 4×4×4 k-mesh): 5 s on 16 vCPUs (AMD EPYC).", "HSE06 single point, 3 runs (cell with vacuum): from 2.3 min (30 atoms, 9 k-points) to 20 min (60 atoms, 6 k-points) on 16 vCPUs (AMD EPYC), summing to 29 min.", "Together these used 14 vCPU-hours.", "These runs were for 3 cuts of its faces together."]}}